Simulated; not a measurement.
{"formula": "HoGaO3", "space_group": "Pnma", "property": "dielectric response", "method": {"name": "r²SCAN perturbation theory, at 0 K", "program": "our DFT code", "known_error": "In our tests against measurements, in r²SCAN, electronic permittivities of main-group and closed-shell compounds were typically 4% too high (65 crystals), and static ones under 20 were 4% off (85, mostly measured at room temperature); in oxides with 4f in the core, three electronic ones were within 7% and four static ones under 30 were 1 to 22% off."}, "notes": ["The indices and the reflectance, at normal incidence, hold well below the gap and above the vibrations, and the polarisability is by Clausius and Mossotti's relation. A single permittivity is a mean over directions, and the single index and the reflectance follow from the mean electronic permittivity. The principal indices are listed lowest first, and the birefringence is their spread.", "Tensors have x along a and y in the plane of a and b, and a Born tensor is that of the atom at its site's listed position, with a row for each direction of the field. An element's sites are numbered in the structure's order.", "The listed frequencies are harmonic, at Γ and transverse, with each degenerate set given once. Stability away from Γ wasn't calculated.", "The remaining notes are on the crystal's structure and ground state.", "Ho is calculated as trivalent, with its 4f electrons held in the core, so their moment and levels are left out. Its PAW file is pslibrary's, regenerated with an added f projector that was set by agreement with VASP.", "The gap in r²SCAN is usually too narrow, but the 4f levels that are left out, above all Pr's and Tb's, can really lie inside a wide gap, and make the real one narrower still."], "caution": "The crystal's structure or ground state is in some doubt; see the notes after the results.", "structure": {"cell": {"a": 5.524, "b": 7.515, "c": 5.221}, "sites": [["Ho", "4c", 0.0694, 0.25, 0.4807], ["Ga", "4a", 0, 0, 0], ["O", "4c", 0.4635, 0.25, 0.6096], ["O", "8d", 0.1958, 0.556, 0.6939]], "relaxed_in": "r²SCAN", "starting_structure": "a calculated one from the Materials Project"}, "values": {"static_permittivity": 18.4, "electronic_permittivity": 4.18, "ionic_permittivity": 14.2, "refractive_index": 2.04, "principal_refractive_indices": [2.022, 2.054, 2.056], "birefringence": 0.033, "reflectance_below_the_gap": 0.118, "electronic_polarisability_Å3_per_formula_unit": 6.66, "static_permittivity_tensor": [[16.9, 0, 0], [0, 19.2, 0], [0, 0, 19.0]], "electronic_permittivity_tensor": [[4.22, 0, 0], [0, 4.09, 0], [0, 0, 4.23]], "born_charges_e": [{"site": "Ho", "mean": 3.82, "tensor": [[3.91, 0, 0.07], [0, 3.58, 0], [0.2, 0, 3.96]]}, {"site": "Ga", "mean": 3.31, "tensor": [[3.37, -0.08, 0.09], [-0.04, 3.29, 0], [0.14, 0.1, 3.26]]}, {"site": "O1", "mean": -2.38, "tensor": [[-2.13, 0, -0.38], [0, -2.52, 0], [-0.37, 0, -2.5]]}, {"site": "O2", "mean": -2.37, "tensor": [[-2.57, 0.12, 0.14], [0.15, -2.18, -0.1], [0.13, -0.13, -2.36]]}], "infrared_active_frequencies_cm-1": [109, 121, 163, 167, 177, 191, 243, 249, 263, 289, 292, 296, 321, 326, 360, 375, 380, 431, 468, 541, 543, 562, 577, 586, 605], "permittivity_that_each_adds": [0.06, 0.07, 0.33, 1.87, 1.3, 0.11, 0.96, 0.93, 1.14, 1.63, 0.09, 0.54, 2.73, 0.15, 0.02, 0.22, 1.08, 0.6, 0.19, 0.03, 0.02, 0.07, 0.0, 0.07, 0.02], "other_optical_frequencies_cm-1": [86, 113, 115, 130, 143, 148, 164, 166, 194, 249, 267, 280, 296, 327, 337, 344, 357, 379, 398, 402, 406, 410, 435, 499, 517, 521, 539, 562, 576, 635, 655, 680], "highest_polar_longitudinal_frequency_cm-1": 662}, "ground_state": {"method": "r²SCAN", "program": "our DFT code", "energy_above_hull_meV_per_atom": 27, "magnetic_order_without_4f_moments": "none"}, "notes_on_the_results": {"notes": ["Of the 14.2 that the ions add to the mean permittivity, 2.73 comes from the vibration at 321 cm⁻¹ (kinetic energy 60% O and 37% Ga), 1.87 from that at 167 cm⁻¹ (42% Ga, 42% O and 16% Ho) and 1.63 from that at 289 cm⁻¹ (58% O and 39% Ga). The lowest vibration that adds 0.1 or more is at 163 cm⁻¹ (73% Ga and 20% Ho), and adds 0.33. The polar vibrations' mean frequency, weighted by what each adds and taken over inverse squares, is 240 cm⁻¹.", "The lowest optical vibration's kinetic energy is 82% Ho, and the highest one's 100% O.", "The structure's symmetry forbids piezoelectricity.", "The remaining notes are on the crystal's structure and ground state.", "Learned potentials relaxed some other structures of this formula and put them higher, and DFT didn't calculate them, so one may still be lower."]}, "run_times": {"this_property": ["Our DFT code, r²SCAN DFPT Γ-point phonons, permittivity and Born charges with their ground state (20 atoms, 54 k-points, 96-point k-mesh for the field's response in a reduced basis): 16 min on 4 vCPUs (AMD EPYC 9R45)."]}}